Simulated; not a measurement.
{"formula": "ZnInGaSn", "space_group": "F-43m", "property": "optical response and colour of a metal", "method": {"name": "r²SCAN", "program": "dft", "known_error": "In our tests on 21 metals, its reflectance near 633 nm missed the measured one by 4 percentage points in the median, but by 19 to 28 in copper, TiN and AuAl₂, and in an earlier test by 38 in VN."}, "notes": ["The spectrum is that of independent particles, without local fields or spin–orbit coupling. The free electrons' damping isn't calculated, but taken as 0.1 eV. The transitions between bands are smeared by 0.1 eV, and their lifetimes, which would smooth peaks and dips, are left out.", "A reflectance is a flat surface's at normal incidence, and the colour is that of its mirror reflection in daylight. They and ε are means over polarisations. The film is free-standing and has that mean ε, and the sunlight is AM1.5G. The sphere is far smaller than the wavelength, and a value for a range is a mean over photon energy.", "The lowest plasmon is taken as the first energy at which ε₁ rises through zero with an ε₂ under 2, or under 5 if that zero is sharp. The strongest peak of energy loss can lie far higher. Over 8 eV ε₁ often grazes zero, so the plasmon can be many eV wide, and another zero could have counted. Its energy hasn't been tested against measurement.", "The remaining notes are on the crystal's structure and ground state.", "r²SCAN puts grey tin, the reference for Sn, about 0.1 eV per atom too far below white tin, the metal (against the real difference in Mehl et al., arXiv:2010.07168). So a metal's formation energy can be about 0.1 eV too high for each Sn atom, as our fit to measured intermetallics also finds, with a wide scatter. That changes its energy above the hull only where elemental Sn is a competing phase."], "values": {"unscreened_plasma_energy_of_free_electrons_eV": 9.89, "lowest_plasmon_eV": 12.43, "interband_onset_eV": null, "reflectance_percent": {"450 nm": 93, "550 nm": 92, "633 nm": 93, "650 nm": 93}, "permittivity_at_633_nm": {"ε1": -52, "ε2": 15}, "interband_ε2": {"0.5 eV": 117, "0.75 eV": 51, "1 eV": 111, "1.25 eV": 69, "1.5 eV": 38, "2 eV": 13, "3 eV": 3.6, "5 eV": 0.76}, "plasmonic_quality_−ε1/ε2_at_633_nm": 3.4, "colour_CIELAB": {"L*": 97, "a*": 0, "b*": 0, "C*": 0}, "sunlight_absorbed_by_an_opaque_piece_percent": 8, "daylight_through_a_10_nm_film_percent": 11, "absorption_of_a_small_sphere_in_water_um2_per_um3": {"400 to 700 nm": 2.3, "700 to 1350 nm": 0.72}, "mean_interband_ε2_from_800_to_2500_nm": 73}, "structure": {"cell": {"a": 7.054}, "sites": [["Zn", "4a", 0, 0, 0], ["In", "4c", 0.25, 0.25, 0.25], ["Ga", "4b", 0.5, 0.5, 0.5], ["Sn", "4d", 0.75, 0.75, 0.75]], "relaxed_in": "r²SCAN", "starting_structure": "a calculated one from the Alexandria database"}, "ground_state": {"method": "r²SCAN", "program": "dft", "energy_above_hull_meV_per_atom": 205, "magnetic_order": "none"}, "notes_on_the_results": {"notes": ["With the transitions between bands, the lowest plasmon lies at 12.43 eV, where the mean ε₁ rises through zero and ε₂, with the free electrons' part, is 0.18.", "Up to 8 eV, the mean ε₂ of the transitions between bands has a local peak of 125 at 1.1 eV. It is already over 1 at 0.3 eV, the lowest energy that is looked at, so no onset is given. But it falls under 1 higher up. Counting only energies below 5 eV, it stays there longest from 4.53 eV, and that stretch lasts up to 21 eV, as far as is looked. A clear window, in which it stays under 1 just above the plasmon, is looked for only where the plasmon lies under 5 eV.", "The absorption of a small sphere of it in water has no strong, clear peak between 0.5 and 5 eV, but rises to 38 μm² per μm³ by 5 eV. The sphere's plasmon needs ε₁ near −3.5 and a small ε₂."]}, "run_times": {"this_property": ["r²SCAN single point with independent-particle optics (4 atoms, 9×9×9 k-mesh, 54 bands, k·p interpolation between the k-points): 59 s on 4 vCPUs (Intel Xeon)."]}}